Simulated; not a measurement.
{"material": "amorphous Si₀.₈Tm₀.₂O₁.₉ on Si", "family": "amorphous insulators on silicon, germanium and other cubic channels", "design": {"channel": "Si", "host": "Si", "guest": "Tm", "share": 0.2, "nitrogen": 0}, "what": "one periodic stack of amorphous Si₀.₈Tm₀.₂O₁.₉ and Si(001), with two interfaces", "formula": "Tm8O92Si120", "method": "A stack is periodic, with two abrupt interfaces on Si(001), and has no native oxide, interlayer, hydrogen or fixed charge. The insulator has just enough extra anions to take the electrons of the faces' cut bonds. The insulator was melted and quenched between the faces by the learned potential PET-MAD, with every mass set to 25 u, under restraints that keep the channel whole, its back bonds free of anions, the anions apart and the film unpolarised. Then r²SCAN relaxed it for up to about eight steps at one k-point, with the channel's inner planes held, and lined up the two sides by the potentials at their atoms. The insulator's edges are medians over 6 cells of the glass alone, which PET-MAD quenched and r²SCAN relaxed. They are from PBE0 with 1/ε∞ of exact exchange, in one snapshot of PET-MAD's zero-point and 300 K vibrations. The channel's edges are HSE06's at r²SCAN's lattice, with the valence edge raised as spin–orbit coupling raises r²SCAN's. The code is our DFT code, but for the channel's lattice and spin–orbit shift and the glass's ε∞, which are VASP's.", "check_against_measurements": {"summary": "This method failed its check, against internal photoemission from one group on 12 channels and photoemission from seven groups on silicon. Between channels, a change in the insulator's conduction edge over the channel's valence edge was 0.68 eV off (root mean square), where 0.5 was allowed and predicting no change gives 0.70. A change of insulator was 0.69 eV off for electrons, against 0.64, and 0.87 for holes, against 0.92. Without silica, both were about twice as far off as predicting no change. Against internal photoemission, the conduction edges of insulators other than silica lay 0.5 eV too low on silicon, on average, and 0.5 eV too high on germanium. Barriers for holes were 0.7 eV too high on average, and Al₂O₃'s and HfO₂'s on silicon 0.9 to 2.3 eV too high. Nine of the alloy channels weren't compared, SiGe among them. The channel's gap, which the barrier for electrons subtracts, is unchecked, as are the density, the permittivity and the bonds.", "properties": {}}, "known_limit": "Where our DFT code holds a lanthanide's 4f shell in the core, it uses pslibrary's PAW files with an added f projector. That projector was set by agreement with VASP, so a repeat in VASP isn't wholly independent.", "caveats": ["The potential feels no long-range field, and it sets where the ions near the interface end up, and so the interface's dipole. Melting eight pairs again in r²SCAN moved their mean barriers by up to 0.7 eV, and the standard errors leave that out.", "A stack has a gap if r²SCAN gives it over 0.3 eV at its one k-point. The others are averaged in, and the mean is unsound if they are the majority.", "The learned potential treated Tm as Lu. DFT has Tm with its 4f shell in the core, so the edges leave out any 4f levels.", "By our own rule, a cell is partly crystallised if its cations' strongest Bragg peak is over half a perfect crystal's. Glassy ones have 0.15 to 0.4 of it, and some lie between.", "The hybrid's gaps of these glasses can miss those of real films by about 2 eV either way. Silica's is 9.9 eV against a measured 8.9 (Afanas'ev and Stesmans, 2000)."], "against_photoemission": "This very pair wasn't compared. In the check's SiO₂ on Si, the insulator's conduction edge over the channel's valence edge is 0.11 eV below the median of 3 series of measurements (whose values span 0.2 eV), and the barrier for holes is 1.13 eV above the median of 5 series of measurements (whose values span 0.5 eV). This design may miss by another amount.", "this_stack": {"electron_barrier_ev": 2.553, "hole_barrier_ev": 4.735, "r2scan_gap_at_one_k_point_ev": 1.273}, "mean_of_all_stacks": {"electron_barrier_ev": 2.636, "hole_barrier_ev": 4.652, "percent_with_a_gap": 80.0}, "partly_crystallised": false, "strongest_bragg_peak_of_the_cations": 0.251, "mean_atom_of_the_channel_faces": {"bonds_to_insulator_anions": 2.062, "bonds_to_insulator_cations": 0.0, "bonds_along_the_face": 0.0, "share_with_under_four_bonds": 0.0}, "largest_force_left_ev_angstrom": 0.103, "quench_ps": 13.8, "structure_from_learned_potential": {"lattice_angstrom": [[10.88, 0.0, 0.0], [0.0, 10.88, 0.0], [0.0, 0.0, 31.087]], "sites_fractional": [["Si", 0.9801, 0.9955, 0.4353], ["Si", 0.2782, 0.2601, 0.4353], ["Si", 0.0523, 0.5618, 0.4365], ["Si", 0.2568, 0.7581, 0.4253], ["Si", 0.4483, 0.9723, 0.4404], ["Si", 0.7515, 0.2764, 0.4316], ["Si", 0.4895, 0.4635, 0.439], ["Si", 0.7781, 0.783, 0.4402], ["Si", 0.1305, 0.3832, 0.398], ["Si", 0.3755, 0.1204, 0.3905], ["Si", 0.1221, 0.8878, 0.3904], ["Si", 0.3888, 0.6181, 0.3945], ["Si", 0.6192, 0.3784, 0.3871], ["Si", 0.8671, 0.1303, 0.3931], ["Si", 0.6191, 0.88, 0.4007], ["Si", 0.8817, 0.6353, 0.3958], ["Si", 0.0025, 0.2555, 0.3523], ["Si", 0.2493, 0.0036, 0.3472], ["Si", 1.0, 0.7553, 0.3489], ["Si", 0.2549, 0.4996, 0.3507], ["Si", 0.4992, 0.2463, 0.3475], ["Si", 0.7437, 0.9996, 0.3517], ["Si", 0.5069, 0.7513, 0.3519], ["Si", 0.755, 0.5075, 0.3503], ["Si", 0.125, 0.125, 0.3062], ["Si", 0.375, 0.375, 0.3062], ["Si", 0.125, 0.625, 0.3062], ["Si", 0.375, 0.875, 0.3062], ["Si", 0.625, 0.125, 0.3062], ["Si", 0.875, 0.375, 0.3062], ["Si", 0.625, 0.625, 0.3062], ["Si", 0.875, 0.875, 0.3062], ["Si", 0.0, 0.0, 0.2625], ["Si", 0.25, 0.25, 0.2625], ["Si", 0.0, 0.5, 0.2625], ["Si", 0.25, 0.75, 0.2625], ["Si", 0.5, 0.0, 0.2625], ["Si", 0.75, 0.25, 0.2625], ["Si", 0.5, 0.5, 0.2625], ["Si", 0.75, 0.75, 0.2625], ["Si", 0.125, 0.375, 0.2187], ["Si", 0.375, 0.125, 0.2187], ["Si", 0.125, 0.875, 0.2187], ["Si", 0.375, 0.625, 0.2187], ["Si", 0.625, 0.375, 0.2187], ["Si", 0.875, 0.125, 0.2187], ["Si", 0.625, 0.875, 0.2187], ["Si", 0.875, 0.625, 0.2187], ["Si", 0.0, 0.25, 0.175], ["Si", 0.25, 0.0, 0.175], ["Si", 0.0, 0.75, 0.175], ["Si", 0.25, 0.5, 0.175], ["Si", 0.5, 0.25, 0.175], ["Si", 0.75, 0.0, 0.175], ["Si", 0.5, 0.75, 0.175], ["Si", 0.75, 0.5, 0.175], ["Si", 0.125, 0.125, 0.1312], ["Si", 0.375, 0.375, 0.1312], ["Si", 0.125, 0.625, 0.1312], ["Si", 0.375, 0.875, 0.1312], ["Si", 0.625, 0.125, 0.1312], ["Si", 0.875, 0.375, 0.1312], ["Si", 0.625, 0.625, 0.1312], ["Si", 0.875, 0.875, 0.1312], ["Si", 0.0005, 0.9967, 0.0837], ["Si", 0.2565, 0.2455, 0.0869], ["Si", 0.0078, 0.4885, 0.0891], ["Si", 0.2513, 0.7508, 0.087], ["Si", 0.5013, 0.9989, 0.0864], ["Si", 0.7577, 0.2447, 0.0848], ["Si", 0.5037, 0.4954, 0.0877], ["Si", 0.7545, 0.7499, 0.0886], ["Si", 0.1328, 0.3699, 0.0428], ["Si", 0.3835, 0.1256, 0.0405], ["Si", 0.1312, 0.8695, 0.0395], ["Si", 0.3794, 0.6258, 0.0452], ["Si", 0.6268, 0.3668, 0.0429], ["Si", 0.8804, 0.1221, 0.0354], ["Si", 0.6331, 0.877, 0.0441], ["Si", 0.8811, 0.6138, 0.0502], ["Si", 0.0342, 0.2347, 0.9943], ["Si", 0.2358, 0.0247, 0.998], ["Si", 0.0088, 0.7188, 0.0031], ["Si", 0.2891, 0.4706, 0.0035], ["Si", 0.5013, 0.2573, 0.9931], ["Si", 0.7285, 0.0098, 0.9936], ["Si", 0.5222, 0.7358, 0.0036], ["Si", 0.7249, 0.5281, 0.0077], ["O", 0.4787, 0.6732, 0.6182], ["Si", 0.2392, 0.8784, 0.5737], ["Si", 0.5835, 0.0541, 0.6286], ["O", 0.1575, 0.6647, 0.4494], ["Si", 0.8191, 0.0574, 0.5772], ["Si", 0.7735, 0.5526, 0.9144], ["O", 0.4794, 0.1523, 0.6248], ["O", 0.6455, 0.7719, 0.5684], ["O", 0.9104, 0.6903, 0.6966], ["Si", 0.9209, 0.3334, 0.9077], ["Tm", 0.4971, 0.3992, 0.888], ["O", 0.7007, 0.7189, 0.6486], ["O", 0.6262, 0.1092, 0.9782], ["O", 0.4498, 0.0486, 0.486], ["O", 0.8618, 0.1637, 0.8062], ["O", 0.5863, 0.4891, 0.7701], ["O", 0.3232, 0.8848, 0.7986], ["O", 0.5974, 0.3384, 0.5555], ["O", 0.2664, 0.5156, 0.9534], ["Si", 0.0323, 0.9038, 0.8703], ["Si", 0.1969, 0.9199, 0.6703], ["O", 0.006, 0.7968, 0.8349], ["Si", 0.9776, 0.1187, 0.6624], ["Si", 0.9989, 0.1568, 0.5195], ["O", 0.3077, 0.9752, 0.9548], ["O", 0.3874, 0.5069, 0.5636], ["O", 0.8614, 0.378, 0.4418], ["O", 0.6733, 0.0853, 0.6685], ["O", 0.0966, 0.0339, 0.6746], ["O", 0.8888, 0.0898, 0.7048], ["Tm", 0.6481, 0.1482, 0.908], ["O", 0.8409, 0.6845, 0.7825], ["O", 0.2918, 0.9214, 0.7096], ["O", 0.0899, 0.8474, 0.57], ["Si", 0.3148, 0.9506, 0.8462], ["O", 0.2471, 0.602, 0.6242], ["Si", 0.2569, 0.4914, 0.8477], ["O", 0.0119, 0.2597, 0.6669], ["O", 0.9085, 0.0804, 0.6182], ["O", 0.1757, 0.4702, 0.8036], ["Si", 0.7671, 0.775, 0.5405], ["O", 0.8912, 0.4767, 0.8946], ["O", 0.8561, 0.9364, 0.7921], ["O", 0.7989, 0.7042, 0.914], ["Si", 0.8547, 0.8242, 0.9376], ["O", 0.3435, 0.5165, 0.7471], ["O", 0.2507, 0.7539, 0.9327], ["Si", 0.3578, 0.6288, 0.59], ["O", 0.1215, 0.6251, 0.7387], ["O", 0.5747, 0.4776, 0.4819], ["O", 0.9368, 0.0165, 0.8622], ["O", 0.9965, 0.5312, 0.4841], ["O", 0.6885, 0.0834, 0.754], ["O", 0.0995, 0.1575, 0.5559], ["O", 0.4156, 0.3142, 0.7862], ["Tm", 0.2526, 0.2328, 0.8131], ["Si", 0.9477, 0.288, 0.818], ["O", 0.1849, 0.5844, 0.8801], ["O", 0.0927, 0.4821, 0.5695], ["Si", 0.3192, 0.982, 0.757], ["O", 0.2865, 0.3585, 0.8681], ["O", 0.3602, 0.2172, 0.5451], ["O", 0.8686, 0.4031, 0.8063], ["Si", 0.4467, 0.4622, 0.7817], ["O", 0.399, 0.527, 0.8299], ["Si", 0.589, 0.7689, 0.6178], ["O", 0.6839, 0.0358, 0.8476], ["O", 0.1368, 0.3925, 0.7238], ["O", 0.8492, 0.9112, 0.5572], ["Si", 0.1579, 0.4827, 0.6159], ["O", 0.1203, 0.7927, 0.6755], ["O", 0.8859, 0.8844, 0.448], ["O", 0.9893, 0.856, 0.9166], ["O", 0.0038, 0.3135, 0.951], ["Si", 0.9096, 0.4135, 0.4902], ["O", 0.3157, 0.7549, 0.5635], ["Si", 0.7414, 0.0358, 0.7105], ["O", 0.2431, 0.1771, 0.4785], ["Si", 0.0468, 0.7304, 0.7145], ["Si", 0.1854, 0.6221, 0.9314], ["O", 0.1335, 0.1254, 0.981], ["Si", 0.8192, 0.7821, 0.6708], ["Tm", 0.1856, 0.3301, 0.5466], ["O", 0.8035, 0.2465, 0.9106], ["O", 0.6794, 0.2591, 0.4777], ["Tm", 0.5519, 0.1475, 0.7992], ["O", 0.7648, 0.9459, 0.9439], ["O", 0.8588, 0.1398, 0.5371], ["O", 0.5766, 0.2592, 0.8562], ["O", 0.8872, 0.6999, 0.5584], ["O", 0.0622, 0.2431, 0.788], ["O", 0.7381, 0.7553, 0.4908], ["O", 0.0188, 0.8374, 0.7512], ["Si", 0.6538, 0.3764, 0.5115], ["O", 0.0627, 0.6391, 0.961], ["O", 0.1713, 0.9511, 0.8639], ["Tm", 0.4429, 0.3209, 0.5939], ["O", 0.0044, 0.3018, 0.5028], ["O", 0.6232, 0.6305, 0.9915], ["O", 0.4383, 0.0622, 0.7542], ["O", 0.1986, 0.0662, 0.7685], ["O", 0.6768, 0.0601, 0.5861], ["O", 0.3898, 0.3655, 0.9968], ["Tm", 0.0094, 0.0679, 0.7617], ["Si", 0.9543, 0.814, 0.5833], ["O", 0.8885, 0.4289, 0.7139], ["O", 0.5477, 0.9069, 0.6302], ["O", 0.7703, 0.8888, 0.7023], ["O", 0.3639, 0.0901, 0.8404], ["O", 0.0041, 0.287, 0.8663], ["O", 0.8895, 0.7994, 0.987], ["O", 0.909, 0.8319, 0.6318], ["O", 0.4772, 0.7972, 0.9578], ["O", 0.0197, 0.061, 0.4802], ["O", 0.6434, 0.5227, 0.8938], ["O", 0.3964, 0.8815, 0.8828], ["O", 0.3776, 0.3661, 0.4507], ["Si", 0.3336, 0.1019, 0.5146], ["O", 0.3505, 0.8578, 0.4492], ["Si", 0.196, 0.502, 0.752], ["Si", 0.0148, 0.3948, 0.6915], ["Si", 0.82, 0.0371, 0.8302], ["O", 0.788, 0.4929, 0.9627], ["O", 0.5175, 0.2728, 0.9404], ["O", 0.7915, 0.4371, 0.5195], ["Tm", 0.7808, 0.509, 0.7634], ["Si", 0.9227, 0.7989, 0.7919], ["O", 0.2436, 0.3564, 0.6128], ["Si", 0.3604, 0.852, 0.9325], ["O", 0.2755, 0.9817, 0.5383], ["O", 0.2575, 0.925, 0.623], ["O", 0.0554, 0.4895, 0.6539]]}, "structure_after_r2scan": {"lattice_angstrom": [[10.88, 0.0, 0.0], [0.0, 10.88, 0.0], [0.0, 0.0, 31.087]], "sites_fractional": [["Si", 0.9772, 0.9946, 0.437], ["Si", 0.2762, 0.2616, 0.4352], ["Si", 0.0496, 0.5632, 0.4375], ["Si", 0.2534, 0.758, 0.4267], ["Si", 0.4433, 0.9709, 0.4416], ["Si", 0.7456, 0.2756, 0.4328], ["Si", 0.4851, 0.4639, 0.4394], ["Si", 0.7776, 0.7839, 0.4392], ["Si", 0.1279, 0.3843, 0.3987], ["Si", 0.3734, 0.1195, 0.3913], ["Si", 0.1195, 0.8884, 0.3915], ["Si", 0.3857, 0.6191, 0.3953], ["Si", 0.6155, 0.3781, 0.3878], ["Si", 0.8651, 0.1298, 0.3947], ["Si", 0.6164, 0.8804, 0.4013], ["Si", 0.8809, 0.636, 0.3958], ["Si", 0.0007, 0.2551, 0.3528], ["Si", 0.2477, 0.0023, 0.3475], ["Si", 0.9997, 0.7556, 0.3489], ["Si", 0.254, 0.499, 0.3509], ["Si", 0.4977, 0.2448, 0.3476], ["Si", 0.7432, 0.9993, 0.3519], ["Si", 0.5051, 0.7504, 0.352], ["Si", 0.7539, 0.5063, 0.3505], ["Si", 0.125, 0.125, 0.3062], ["Si", 0.375, 0.375, 0.3062], ["Si", 0.125, 0.625, 0.3062], ["Si", 0.375, 0.875, 0.3062], ["Si", 0.625, 0.125, 0.3062], ["Si", 0.875, 0.375, 0.3062], ["Si", 0.625, 0.625, 0.3062], ["Si", 0.875, 0.875, 0.3062], ["Si", 0.0, 0.0, 0.2625], ["Si", 0.25, 0.25, 0.2625], ["Si", 0.0, 0.5, 0.2625], ["Si", 0.25, 0.75, 0.2625], ["Si", 0.5, 0.0, 0.2625], ["Si", 0.75, 0.25, 0.2625], ["Si", 0.5, 0.5, 0.2625], ["Si", 0.75, 0.75, 0.2625], ["Si", 0.125, 0.375, 0.2187], ["Si", 0.375, 0.125, 0.2187], ["Si", 0.125, 0.875, 0.2187], ["Si", 0.375, 0.625, 0.2187], ["Si", 0.625, 0.375, 0.2187], ["Si", 0.875, 0.125, 0.2187], ["Si", 0.625, 0.875, 0.2187], ["Si", 0.875, 0.625, 0.2187], ["Si", 0.0, 0.25, 0.175], ["Si", 0.25, 0.0, 0.175], ["Si", 0.0, 0.75, 0.175], ["Si", 0.25, 0.5, 0.175], ["Si", 0.5, 0.25, 0.175], ["Si", 0.75, 0.0, 0.175], ["Si", 0.5, 0.75, 0.175], ["Si", 0.75, 0.5, 0.175], ["Si", 0.125, 0.125, 0.1312], ["Si", 0.375, 0.375, 0.1312], ["Si", 0.125, 0.625, 0.1312], ["Si", 0.375, 0.875, 0.1312], ["Si", 0.625, 0.125, 0.1312], ["Si", 0.875, 0.375, 0.1312], ["Si", 0.625, 0.625, 0.1312], ["Si", 0.875, 0.875, 0.1312], ["Si", 0.0, 0.9961, 0.0841], ["Si", 0.2547, 0.2463, 0.0871], ["Si", 0.0072, 0.4885, 0.0897], ["Si", 0.25, 0.7511, 0.0874], ["Si", 0.5009, 0.9991, 0.087], ["Si", 0.7573, 0.2438, 0.0853], ["Si", 0.5028, 0.4955, 0.0881], ["Si", 0.7541, 0.7496, 0.0892], ["Si", 0.1277, 0.3687, 0.0428], ["Si", 0.3809, 0.1244, 0.0416], ["Si", 0.1286, 0.8678, 0.04], ["Si", 0.3757, 0.6249, 0.046], ["Si", 0.6253, 0.3651, 0.044], ["Si", 0.878, 0.1196, 0.036], ["Si", 0.6304, 0.8747, 0.045], ["Si", 0.8783, 0.6115, 0.0512], ["Si", 0.0303, 0.2306, 0.9951], ["Si", 0.2337, 0.0228, 0.9998], ["Si", 0.003, 0.7184, 0.0045], ["Si", 0.2844, 0.4699, 0.0049], ["Si", 0.497, 0.2578, 0.9956], ["Si", 0.7247, 0.0074, 0.9954], ["Si", 0.5191, 0.7338, 0.005], ["Si", 0.7225, 0.5259, 0.0094], ["O", 0.469, 0.6626, 0.6136], ["Si", 0.2277, 0.8807, 0.5744], ["Si", 0.5714, 0.0463, 0.6258], ["O", 0.1554, 0.6645, 0.4517], ["Si", 0.811, 0.0552, 0.5756], ["Si", 0.7663, 0.5461, 0.9157], ["O", 0.4669, 0.1447, 0.6231], ["O", 0.6398, 0.764, 0.5666], ["O", 0.8933, 0.6828, 0.6961], ["Si", 0.9127, 0.3261, 0.9079], ["Tm", 0.4848, 0.3941, 0.8899], ["O", 0.6838, 0.7144, 0.6485], ["O", 0.6222, 0.1069, 0.9805], ["O", 0.4439, 0.0467, 0.4878], ["O", 0.8475, 0.1607, 0.806], ["O", 0.5723, 0.4799, 0.7704], ["O", 0.3067, 0.8766, 0.8006], ["O", 0.5897, 0.3461, 0.557], ["O", 0.2608, 0.5127, 0.9545], ["Si", 0.02, 0.9009, 0.8699], ["Si", 0.1815, 0.9123, 0.6712], ["O", 0.9964, 0.7959, 0.8337], ["Si", 0.9649, 0.1134, 0.6618], ["Si", 0.997, 0.16, 0.5199], ["O", 0.307, 0.9731, 0.9569], ["O", 0.3589, 0.503, 0.5594], ["O", 0.8524, 0.381, 0.4427], ["O", 0.6557, 0.0749, 0.6674], ["O", 0.079, 0.0249, 0.6774], ["O", 0.8709, 0.0895, 0.7032], ["Tm", 0.6379, 0.1403, 0.9095], ["O", 0.8289, 0.681, 0.7834], ["O", 0.2724, 0.9113, 0.7119], ["O", 0.0777, 0.8528, 0.5716], ["Si", 0.3021, 0.9451, 0.8476], ["O", 0.2383, 0.6001, 0.6245], ["Si", 0.2448, 0.4893, 0.8483], ["O", 0.0053, 0.2525, 0.6673], ["O", 0.899, 0.0743, 0.6175], ["O", 0.1622, 0.4692, 0.8044], ["Si", 0.7608, 0.7684, 0.5386], ["O", 0.8839, 0.4703, 0.8957], ["O", 0.845, 0.9338, 0.7912], ["O", 0.7891, 0.6982, 0.9159], ["Si", 0.8455, 0.82, 0.9384], ["O", 0.3303, 0.5127, 0.7476], ["O", 0.2445, 0.7513, 0.936], ["Si", 0.3415, 0.6254, 0.5873], ["O", 0.105, 0.6189, 0.739], ["O", 0.5694, 0.4796, 0.483], ["O", 0.9231, 0.0126, 0.862], ["O", 0.9925, 0.5317, 0.4851], ["O", 0.6748, 0.0784, 0.7532], ["O", 0.0976, 0.1683, 0.5562], ["O", 0.3993, 0.3087, 0.7874], ["Tm", 0.2358, 0.2272, 0.8154], ["Si", 0.9342, 0.284, 0.8175], ["O", 0.1786, 0.5844, 0.8814], ["O", 0.0816, 0.4815, 0.5712], ["Si", 0.3028, 0.973, 0.7588], ["O", 0.2728, 0.3566, 0.8689], ["O", 0.3546, 0.2182, 0.5453], ["O", 0.8552, 0.4004, 0.8066], ["Si", 0.4321, 0.4559, 0.7821], ["O", 0.3869, 0.5224, 0.8299], ["Si", 0.5774, 0.7613, 0.6147], ["O", 0.672, 0.0311, 0.8474], ["O", 0.1271, 0.3857, 0.7248], ["O", 0.8386, 0.9084, 0.5565], ["Si", 0.1494, 0.4797, 0.6169], ["O", 0.1055, 0.7842, 0.6746], ["O", 0.8838, 0.8842, 0.4518], ["O", 0.9783, 0.8506, 0.916], ["O", 0.997, 0.3052, 0.9509], ["Si", 0.9034, 0.4151, 0.4904], ["O", 0.3005, 0.7552, 0.5635], ["Si", 0.7268, 0.0304, 0.7094], ["O", 0.2386, 0.1796, 0.4788], ["Si", 0.0306, 0.7225, 0.7135], ["Si", 0.179, 0.62, 0.933], ["O", 0.1317, 0.1232, 0.9824], ["Si", 0.8039, 0.7768, 0.6699], ["Tm", 0.1855, 0.3433, 0.5429], ["O", 0.795, 0.2395, 0.9107], ["O", 0.6746, 0.2595, 0.4796], ["Tm", 0.538, 0.142, 0.7999], ["O", 0.7563, 0.9426, 0.9453], ["O", 0.8563, 0.1402, 0.5374], ["O", 0.56, 0.2509, 0.8581], ["O", 0.8801, 0.6968, 0.5584], ["O", 0.0481, 0.2385, 0.7875], ["O", 0.7328, 0.7479, 0.4893], ["O", 0.0044, 0.8313, 0.7498], ["Si", 0.6483, 0.3785, 0.5123], ["O", 0.0565, 0.6366, 0.9628], ["O", 0.1596, 0.9488, 0.8661], ["Tm", 0.4337, 0.3179, 0.5949], ["O", 0.9985, 0.3031, 0.5017], ["O", 0.6208, 0.6287, 0.9937], ["O", 0.4243, 0.0501, 0.7563], ["O", 0.1842, 0.0595, 0.7709], ["O", 0.6687, 0.0589, 0.585], ["O", 0.3867, 0.3665, 0.9988], ["Tm", 0.9958, 0.0647, 0.7596], ["Si", 0.9428, 0.8127, 0.5831], ["O", 0.8805, 0.419, 0.7145], ["O", 0.5342, 0.8997, 0.6261], ["O", 0.7589, 0.8836, 0.7023], ["O", 0.3511, 0.0846, 0.8414], ["O", 0.9937, 0.2814, 0.8655], ["O", 0.8847, 0.7989, 0.9875], ["O", 0.8939, 0.8274, 0.6315], ["O", 0.4731, 0.7928, 0.9587], ["O", 0.0188, 0.0587, 0.4823], ["O", 0.6354, 0.5142, 0.8958], ["O", 0.3857, 0.8768, 0.884], ["O", 0.3745, 0.3663, 0.453], ["Si", 0.3265, 0.1029, 0.5149], ["O", 0.3461, 0.8566, 0.4518], ["Si", 0.1827, 0.4978, 0.7525], ["Si", 0.007, 0.3873, 0.6917], ["Si", 0.8077, 0.0332, 0.8295], ["O", 0.7829, 0.4889, 0.9641], ["O", 0.5116, 0.27, 0.9427], ["O", 0.7869, 0.4374, 0.5209], ["Tm", 0.7689, 0.5059, 0.7621], ["Si", 0.9113, 0.7962, 0.791], ["O", 0.2368, 0.3562, 0.6136], ["Si", 0.3548, 0.8485, 0.9342], ["O", 0.267, 0.9852, 0.5403], ["O", 0.2454, 0.9224, 0.6247], ["O", 0.0486, 0.4856, 0.6556]]}, "definitions": "The barrier for holes is the channel's valence edge less the insulator's, and that for electrons is the insulator's conduction edge less the channel's. By our own rule, the glass's valence edge passes over one filled level for every 20 anions, which in oxides usually puts it 0.2 to 0.7 eV under the highest, and with nitrogen can put it further. Its conduction edge passes over up to as many empty levels that are spread over fewer than ten atoms.", "run_times": ["r²SCAN and HSE06 on the channel's crystal in our DFT code (8 atoms): 26 s on 16 vCPUs (Intel Xeon).", "melt, quench and vibrations of the glass with PET-MAD, 6 runs (116 atoms): 1,670 to 2,416 s each on 4 vCPUs (AMD EPYC, Intel Xeon).", "r²SCAN relaxation of the glass in our DFT code, 6 runs (116 atoms): 146 to 759 s each on 16 vCPUs (AMD EPYC, Intel Xeon).", "levels of the glass in our DFT code, once with HSE06 and twice with dielectric-dependent PBE0, 6 runs (116 atoms): 254 to 1,258 s each on 16 vCPUs (AMD EPYC, Intel Xeon).", "melt and quench of the insulator on the channel with PET-MAD, 10 runs (220 atoms): 534 to 1,383 s each on 16 vCPUs (AMD EPYC, Intel Xeon).", "r²SCAN relaxation of the stack in our DFT code, 10 runs (220 atoms): 83 to 177 s each on 16 vCPUs (AMD EPYC, Intel Xeon)."]}